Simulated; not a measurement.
{"formula": "Ba2Ge5Si3O18", "space_group": "P-6", "property": "Pockels effect", "method": {"name": "r²SCAN perturbation theory for χ⁽²⁾, the Raman tensors, the Born charges and the vibrations at Γ, in a clamped cell at 0 K and at low optical frequency", "program": "The DFT code, with our own scripts for combining those by Veithen, Gonze and Ghosez's formula", "known_error": "In our tests on ten bulk crystals with gaps over 1.5 eV in r²SCAN, a main entry was typically 16% from the measured one and 0.6 to 1.3 times it, but three or four times off against films of AlN and GaN, and other entries were rougher."}, "notes": ["r is in Voigt's notation, with x along a and z along c. Symmetry gives the entries that aren't listed, and all change sign in the inverted crystal.", "Each largest value is over all polarisations of the light and directions of the field. The field's sense, which isn't given, is the one that makes r positive, and its parts' signs follow that.", "A field E changes the refractive index n by −n³rE/2.", "The remaining notes are on the crystal's structure and ground state.", "The gap in r²SCAN is typically 20 to 30% too narrow, by our tests."], "values": {"largest_r_pm_per_V": 1.02, "largest_n3r_pm_per_V": 5.18, "largest_n3r_over_the_permittivity_along_the_field_pm_per_V": 0.64, "of_the_largest_r": {"light_polarised": "along a", "field": "at θ = 90° from z and φ = −87° from x", "electrons_part_pm_per_V": 0.1, "ions_part_pm_per_V": 0.92, "clamped_permittivity_along_the_field": 8.13, "vibrations_that_give_most": [{"frequency_cm-1": 106, "part_pm_per_V": 0.56, "kinetic_energy": "70% on Ba, 17% on Ge and 11% on O"}, {"frequency_cm-1": 134, "part_pm_per_V": 0.16, "kinetic_energy": "45% on O, 36% on Ge and 17% on Si"}, {"frequency_cm-1": 203, "part_pm_per_V": -0.14, "kinetic_energy": "49% on Ge and 46% on O"}]}, "r_pm_per_V": {"r22": -1.01, "r11": -0.06}, "electrons_parts_pm_per_V": {"r22": -0.1, "r11": -0.02}, "ions_parts_pm_per_V": {"r22": -0.91, "r11": -0.04}, "refractive_indices_for_light_polarised": {"across c": 1.721, "along c": 1.704}}, "structure": {"cell": {"a": 6.692, "c": 9.763}, "sites": [["Ba", "2g", 0, 0, 0.2532], ["Ge", "2h", "1/3", "2/3", 0.2579], ["Ge", "3j", 0.4496, 0.0247, 0], ["Si", "3k", 0.457, 0.4153, 0.5], ["O", "3j", 0.3845, 0.2518, 0], ["O", "3k", 0.4105, 0.1481, 0.5], ["O", "6l", 0.0987, 0.6666, 0.3628], ["O", "6l", 0.1152, 0.4237, 0.1487]], "relaxed_in": "r²SCAN", "starting_structure": "a calculated one from the Materials Project"}, "ground_state": {"method": "r²SCAN", "program": "dft", "energy_above_hull_meV_per_atom": 12, "magnetic_order": "none"}, "notes_on_the_results": {"notes": ["The electrons' response keeps r²SCAN's own gap, which is about 4.2 eV on its k-mesh, though a mesh can miss the band edges. The cell is clamped, as above its acoustic resonances, so the part that a piezoelectric strain adds is left out.", "The product n³r is largest for about the same light and field as r.", "The ratio of n³r to the clamped permittivity along the field is largest for about the same light and field as r."]}, "run_times": {"this_property": ["r²SCAN DFPT Raman tensors and χ⁽²⁾ with their ground state (28 atoms, 18 k-points, further k-points of its own for the field's response): 83 s on 16 vCPUs (AMD EPYC).", "r²SCAN DFPT Γ-point phonons, permittivity and Born charges with their ground state (28 atoms, 48 k-points, further k-points of its own for the field's response): 59 s on 16 vCPUs (AMD EPYC).", "Together these used 38 vCPU-minutes."]}}